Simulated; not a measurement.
{"material": "amorphous Zr₀.₆Zn₀.₄O₁.₆ on 4H-SiC", "family": "amorphous insulators on GaN and silicon carbide", "design": {"channel": "4H-SiC", "host": "Zr", "guest": "Zn", "share": 0.4, "nitrogen": 0}, "what": "one cell of amorphous Zr₀.₆Zn₀.₄O₁.₆", "formula": "Zn17Zr25O67", "method": "Quenched from the melt with the learned potential PET-MAD, which also gave the vibrations, and relaxed with its cell in r²SCAN (our DFT code). The gap with vibrations is from one snapshot, so its difference from the gap at rest is noisy. A gap is at Γ. It passes over one filled level for every 20 anions, and up to as many empty ones that are spread over fewer than ten atoms. The optical permittivity is from r²SCAN in VASP.", "check_against_measurements": {"summary": "Barriers for holes were compared with 18 photoemission values from three groups, mostly of simple oxides on GaN. A change of insulator within one group's values was 0.63 eV off, against 1.03 eV for predicting no change, but among the metal oxides alone it was hardly better than predicting no change. Barriers for electrons failed the same check (1.6 eV off, no better than no change), and oxynitrides, the interface's own dipole and the other properties are unchecked.", "properties": {"barrier for holes": {"bar": "missed, with an error in a change of 0.63 eV, where 0.5 was allowed and predicting no change gives 1.03", "least_change_taken_as_resolved": "0.65 eV"}}, "failed": {"barrier for electrons": "an error in a change of 1.63 eV, against a bar of 0.50 and 1.60 for predicting no change"}}, "known_limit": "Against 12 measured cases on GaN and SiC, ten of this method's conduction edges were within about 0.8 eV, as often high as low. MgO's was about 3 eV too low, and that of an oxide of Al and Ti 1.5 eV too high. So a change in the barrier for electrons between insulators was no better than predicting none.", "caveats": ["By our own rule, a cell is partly crystallised if its cations' strongest Bragg peak is over half a perfect crystal's. Glassy ones have 0.15 to 0.4 of it, and some lie between.", "The hybrid's gaps of these glasses can miss those of real films by about 2 eV either way. Silica's is 9.9 eV against a measured 8.9 (Afanas'ev and Stesmans, 2000), and MgO's barriers on GaN are 2.3 eV for holes and 0.1 for electrons, against a measured 1.2 and 2.8 (Supardan and colleagues, 2019)."], "quench_ps": 15.6, "partly_crystallised": false, "density_g_cm3": 5.536, "optical_permittivity_zz": 4.489, "gap_ev": {"r2scan": 3.836, "hse06": 5.01, "dielectric_dependent_pbe0": 5.485, "dielectric_dependent_pbe0_with_vibrations": 5.403}, "cations": {"Zn": {"anions_around": 4.529, "median_bond_angstrom": 2.024}, "Zr": {"anions_around": 6.44, "median_bond_angstrom": 2.121}}, "largest_force_left_ev_angstrom": 0.039, "structure_from_learned_potential": {"lattice_angstrom": [[11.008, 0.0, 0.0], [0.0, 11.008, 0.0], [0.0, 0.0, 11.008]], "sites_fractional": [["Zr", 0.6998, 0.5631, 0.5102], ["Zn", 0.0081, 0.8648, 0.2276], ["Zr", 0.9118, 0.066, 0.4412], ["O", 0.8359, 0.5516, 0.017], ["Zn", 0.1961, 0.0121, 0.4807], ["O", 0.9438, 0.2181, 0.8002], ["Zn", 0.9526, 0.7684, 0.4663], ["O", 0.3567, 0.4769, 0.2338], ["O", 0.3348, 0.8164, 0.8071], ["O", 0.6047, 0.4934, 0.1429], ["O", 0.045, 0.4913, 0.8458], ["Zr", 0.4904, 0.5116, 0.988], ["O", 0.8042, 0.0244, 0.2933], ["O", 0.3235, 0.9165, 0.4135], ["O", 0.8893, 0.6827, 0.8147], ["O", 0.5951, 0.9517, 0.4344], ["Zr", 0.0255, 0.6293, 0.983], ["O", 0.4821, 0.1696, 0.9823], ["Zn", 0.3966, 0.9838, 0.8431], ["Zr", 0.9996, 0.5705, 0.6763], ["Zn", 0.0331, 0.3673, 0.2074], ["Zn", 0.2314, 0.4777, 0.1107], ["O", 0.7547, 0.1536, 0.5105], ["O", 0.7402, 0.1516, 0.0151], ["O", 0.8516, 0.7877, 0.3122], ["O", 0.5208, 0.8675, 0.6326], ["O", 0.8414, 0.9241, 0.9052], ["Zn", 0.5531, 0.2704, 0.8436], ["Zr", 0.25, 0.4449, 0.8186], ["O", 0.7139, 0.2564, 0.2337], ["O", 0.1085, 0.7899, 0.9303], ["Zr", 0.7435, 0.5644, 0.8427], ["O", 0.9995, 0.0294, 0.1159], ["O", 0.4345, 0.6565, 0.0907], ["Zr", 0.3666, 0.2163, 0.6261], ["O", 0.9005, 0.9155, 0.5445], ["Zr", 0.6274, 0.29, 0.3959], ["O", 0.2351, 0.0745, 0.6366], ["Zr", 0.6086, 0.0425, 0.5981], ["O", 0.0724, 0.6516, 0.4313], ["Zr", 0.683, 0.8789, 0.2934], ["Zr", 0.825, 0.6396, 0.1864], ["O", 0.2129, 0.5798, 0.9676], ["O", 0.0492, 0.7537, 0.663], ["O", 0.7217, 0.3814, 0.536], ["O", 0.4039, 0.3281, 0.7609], ["Zr", 0.8571, 0.1472, 0.1578], ["Zr", 0.491, 0.7202, 0.7497], ["O", 0.3183, 0.3685, 0.4954], ["O", 0.9136, 0.3173, 0.0825], ["O", 0.6109, 0.6983, 0.4085], ["O", 0.3575, 0.3856, 0.9906], ["Zr", 0.2989, 0.1997, 0.0163], ["Zr", 0.3257, 0.3136, 0.312], ["O", 0.8152, 0.5281, 0.3316], ["O", 0.2026, 0.2951, 0.1617], ["O", 0.6445, 0.6135, 0.6855], ["O", 0.3734, 0.8816, 0.0452], ["O", 0.1885, 0.2968, 0.6807], ["O", 0.6895, 0.1902, 0.7524], ["O", 0.9732, 0.4144, 0.563], ["Zr", 0.8349, 0.2768, 0.6546], ["Zn", 0.7362, 0.3846, 0.0866], ["O", 0.3523, 0.6528, 0.3808], ["O", 0.4167, 0.6666, 0.5952], ["Zn", 0.1696, 0.8314, 0.7595], ["Zr", 0.3158, 0.9062, 0.223], ["Zr", 0.4569, 0.8025, 0.4693], ["O", 0.5974, 0.6744, 0.9164], ["O", 0.5639, 0.9145, 0.8909], ["O", 0.0564, 0.5426, 0.1507], ["O", 0.2765, 0.0756, 0.1648], ["O", 0.2149, 0.1812, 0.4026], ["O", 0.7392, 0.9626, 0.7042], ["Zn", 0.981, 0.3391, 0.9216], ["Zr", 0.5447, 0.816, 0.0502], ["Zn", 0.5764, 0.1487, 0.1337], ["Zr", 0.8996, 0.8612, 0.7285], ["O", 0.6218, 0.9671, 0.138], ["O", 0.4801, 0.8185, 0.2604], ["O", 0.857, 0.6391, 0.561], ["O", 0.9398, 0.7576, 0.0963], ["O", 0.2497, 0.0746, 0.8892], ["O", 0.6675, 0.7266, 0.1689], ["O", 0.1781, 0.7947, 0.2037], ["O", 0.514, 0.1952, 0.512], ["O", 0.9931, 0.1758, 0.5728], ["Zn", 0.1886, 0.6504, 0.3069], ["Zn", 0.1206, 0.1173, 0.2447], ["Zn", 0.3077, 0.5474, 0.5298], ["Zr", 0.7035, 0.0352, 0.8774], ["O", 0.6385, 0.4163, 0.9159], ["O", 0.5613, 0.4621, 0.391], ["O", 0.1607, 0.2845, 0.9105], ["O", 0.0656, 0.9771, 0.3637], ["O", 0.1883, 0.5363, 0.664], ["O", 0.4793, 0.2329, 0.2682], ["Zn", 0.0012, 0.9188, 0.9815], ["Zn", 0.9719, 0.5131, 0.4034], ["O", 0.4035, 0.565, 0.8263], ["O", 0.472, 0.0883, 0.7172], ["Zn", 0.2811, 0.7454, 0.975], ["Zr", 0.1157, 0.1426, 0.7718], ["Zr", 0.5022, 0.5994, 0.2661], ["Zr", 0.1172, 0.3093, 0.5072], ["O", 0.9702, 0.2069, 0.3067], ["O", 0.0402, 0.9704, 0.7758], ["O", 0.8337, 0.4429, 0.7462], ["O", 0.1223, 0.4157, 0.3579]]}, "structure_after_r2scan": {"lattice_angstrom": [[10.942, -0.133, -0.186], [-0.133, 10.908, 0.224], [-0.186, 0.224, 11.228]], "sites_fractional": [["Zr", 0.6859, 0.5596, 0.5289], ["Zn", 0.0041, 0.8601, 0.2395], ["Zr", 0.9108, 0.0627, 0.4468], ["O", 0.8411, 0.5495, 0.0133], ["Zn", 0.2027, 0.0144, 0.472], ["O", 0.9448, 0.216, 0.8013], ["Zn", 0.9769, 0.779, 0.4724], ["O", 0.361, 0.476, 0.2287], ["O", 0.3365, 0.8188, 0.8074], ["O", 0.624, 0.5051, 0.1449], ["O", 0.0302, 0.4892, 0.8554], ["Zr", 0.4975, 0.5159, 0.9959], ["O", 0.8043, 0.0157, 0.3017], ["O", 0.3245, 0.9192, 0.4065], ["O", 0.8818, 0.6866, 0.8051], ["O", 0.593, 0.951, 0.4328], ["Zr", 0.0289, 0.6258, 0.9856], ["O", 0.4818, 0.1708, 0.9887], ["Zn", 0.4033, 0.9887, 0.8475], ["Zr", 0.9899, 0.5649, 0.6854], ["Zn", 0.0038, 0.3863, 0.2274], ["Zn", 0.2336, 0.4637, 0.1002], ["O", 0.7537, 0.1542, 0.5076], ["O", 0.749, 0.1498, 0.0112], ["O", 0.8558, 0.7709, 0.3097], ["O", 0.5234, 0.8646, 0.6298], ["O", 0.8603, 0.9349, 0.8951], ["Zn", 0.5596, 0.2718, 0.8531], ["Zr", 0.2533, 0.4442, 0.8191], ["O", 0.7072, 0.2469, 0.2276], ["O", 0.1067, 0.7924, 0.9283], ["Zr", 0.7416, 0.5639, 0.8454], ["O", 0.9951, 0.0218, 0.1282], ["O", 0.4392, 0.6595, 0.0887], ["Zr", 0.3774, 0.2272, 0.6329], ["O", 0.8742, 0.9026, 0.542], ["Zr", 0.6319, 0.2868, 0.3921], ["O", 0.2291, 0.1072, 0.6134], ["Zr", 0.6054, 0.0401, 0.5923], ["O", 0.0923, 0.6523, 0.4345], ["Zr", 0.6848, 0.8692, 0.3043], ["Zr", 0.8151, 0.6331, 0.1775], ["O", 0.2152, 0.5793, 0.9591], ["O", 0.0426, 0.7518, 0.6563], ["O", 0.7329, 0.3818, 0.5235], ["O", 0.4106, 0.3326, 0.7695], ["Zr", 0.8511, 0.1386, 0.1634], ["Zr", 0.4825, 0.7187, 0.7467], ["O", 0.3164, 0.3496, 0.4936], ["O", 0.917, 0.3124, 0.0891], ["O", 0.6119, 0.6979, 0.416], ["O", 0.3637, 0.3852, 0.9961], ["Zr", 0.3005, 0.1974, 0.0165], ["Zr", 0.3247, 0.3116, 0.3145], ["O", 0.8609, 0.4929, 0.2879], ["O", 0.2069, 0.289, 0.1598], ["O", 0.6337, 0.6129, 0.6887], ["O", 0.3751, 0.8833, 0.0445], ["O", 0.1921, 0.3089, 0.6867], ["O", 0.6907, 0.204, 0.7529], ["O", 0.9848, 0.4102, 0.574], ["Zr", 0.8376, 0.2787, 0.6502], ["Zn", 0.741, 0.3809, 0.0911], ["O", 0.3476, 0.6543, 0.373], ["O", 0.3958, 0.6739, 0.5949], ["Zn", 0.1667, 0.8302, 0.7588], ["Zr", 0.314, 0.9008, 0.2193], ["Zr", 0.4549, 0.8027, 0.4653], ["O", 0.6031, 0.6789, 0.9152], ["O", 0.576, 0.9315, 0.8996], ["O", 0.0808, 0.546, 0.15], ["O", 0.2699, 0.0671, 0.1563], ["O", 0.2001, 0.1767, 0.382], ["O", 0.7433, 0.9759, 0.7023], ["Zn", 0.9822, 0.3263, 0.9314], ["Zr", 0.5492, 0.8255, 0.0513], ["Zn", 0.5691, 0.1451, 0.1419], ["Zr", 0.8997, 0.8675, 0.7244], ["O", 0.6236, 0.9691, 0.149], ["O", 0.4799, 0.8157, 0.2645], ["O", 0.8573, 0.6202, 0.5392], ["O", 0.9371, 0.7506, 0.0924], ["O", 0.2564, 0.0808, 0.8786], ["O", 0.6617, 0.7312, 0.1757], ["O", 0.1689, 0.7967, 0.2056], ["O", 0.5189, 0.2014, 0.5139], ["O", 0.9901, 0.1737, 0.5775], ["Zn", 0.1773, 0.6289, 0.2852], ["Zn", 0.117, 0.1315, 0.2295], ["Zn", 0.2455, 0.6064, 0.5267], ["Zr", 0.7207, 0.0474, 0.8695], ["O", 0.6405, 0.4165, 0.9265], ["O", 0.5675, 0.4633, 0.3887], ["O", 0.1613, 0.2842, 0.9118], ["O", 0.0528, 0.9533, 0.391], ["O", 0.1798, 0.5492, 0.6804], ["O", 0.4759, 0.2294, 0.2735], ["Zn", 0.9988, 0.9064, 0.0004], ["Zn", 0.9654, 0.5205, 0.4245], ["O", 0.4076, 0.5638, 0.8313], ["O", 0.4741, 0.0837, 0.7125], ["Zn", 0.284, 0.7458, 0.9719], ["Zr", 0.1165, 0.1483, 0.7664], ["Zr", 0.4966, 0.6037, 0.2691], ["Zr", 0.1259, 0.2993, 0.5083], ["O", 0.963, 0.1989, 0.3093], ["O", 0.0524, 0.9718, 0.7471], ["O", 0.8207, 0.4496, 0.7353], ["O", 0.1203, 0.4152, 0.3637]]}, "run_times": ["r²SCAN and HSE06 on the channel's crystal in our DFT code (8 atoms): 8 s on 16 vCPUs (Intel Xeon).", "melt, quench and vibrations of the glass with PET-MAD, 6 runs (109 atoms): 2,096 to 2,521 s each on 4 vCPUs (AMD EPYC).", "r²SCAN relaxation of the glass in our DFT code, 6 runs (109 atoms): 171 to 1,187 s each on 16 vCPUs (AMD EPYC, Intel Xeon).", "levels of the glass in our DFT code, once with HSE06 and twice with dielectric-dependent PBE0, 6 runs (109 atoms): 314 to 492 s each on 16 vCPUs (AMD EPYC, Intel Xeon).", "melt and quench of the insulator on the channel with PET-MAD, 10 runs (284 atoms): 962 to 2,469 s each on 16 vCPUs (AMD EPYC).", "r²SCAN relaxation of the stack in our DFT code, 10 runs (380 atoms): 223 to 596 s each on 16 vCPUs (Intel Xeon)."]}